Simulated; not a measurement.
{"formula": "VCrB", "space_group": "Cmcm", "property": "plasma frequency and Fermi velocity", "method": {"name": "r²SCAN", "program": "The DFT code and BoltzTraP2 26.3.1", "known_error": "In our tests on 28 metals, its plasma frequencies missed the measured ones by 13% in the median and were mostly too high, most of all in the magnets Fe and FeSn, at 1.7 and 2.6 times the measured."}, "notes": ["BoltzTraP2 interpolated the bands from 1356 irreducible k-points. The sums over the Fermi surface are at 300 K, without spin–orbit coupling. The plasma frequency is Drude's, unscreened. All electrons are taken to have one mean free path λ, which isn't calculated. Correlations that make electrons heavier are left out.", "These are the figures of the magnetic order that is given, and can change much with that order.", "The remaining notes are on the crystal's structure and ground state.", "r²SCAN puts the magnetic metals Cr, Fe and Co too low in energy beside many of their compounds, so one that has been made can seem unstable, most of all where that element is among its competing phases.", "r²SCAN can give a metal moments that are too large, or that the real one lacks, and can choose the wrong order."], "values": {"plasma_frequency_eV": 1.93, "rms_fermi_velocity_1e5_m_per_s": 3.02, "resistivity_times_mean_free_path_1e-16_ohm_m2": 42.4, "lowest_plasma_frequency_eV": 1.46, "highest_plasma_frequency_eV": 2.42, "resistivity_times_mean_free_path_along_best_axis_1e-16_ohm_m2": 29.6, "resistivity_times_mean_free_path_along_worst_axis_1e-16_ohm_m2": 60.6}, "structure": {"cell": {"a": 2.988, "b": 13.842, "c": 2.959}, "sites": [["V", "4c", 0, 0.0862, 0.25], ["Cr", "4c", 0, 0.2994, 0.25], ["B", "4c", 0, 0.4652, 0.25]], "relaxed_in": "r²SCAN", "starting_structure": "a calculated one from the Alexandria database"}, "ground_state": {"method": "r²SCAN", "program": "dft", "energy_above_hull_meV_per_atom": 81, "magnetic_order": "antiferromagnetic"}, "notes_on_the_results": {"notes": ["The plasma frequency is 2.42 eV along c, 1.78 along a and 1.46 along b, with a root mean square of 1.93. On their own k-mesh, these sums have 0.16 states per eV and atom at the Fermi level.", "The resistivity times λ is 29.6 × 10⁻¹⁶ Ω m² along c, 48.6 along a and 60.6 along b, with a harmonic mean of 42.4."]}, "run_times": {"this_property": ["r²SCAN single point with band energies, 6 runs (6 atoms, 1,512 k-points, spin-polarised): from 21 s (bands at 320 k-points) to 43 s (bands at 546 k-points) on 16 vCPUs (Intel Xeon), summing to 2.9 min.", "BoltzTraP2, band interpolation and Boltzmann transport, 3 runs (6 atoms, 8 bands): from 4 s (212 irreducible k-points) to 12 s (1,356 irreducible k-points) on 4 vCPUs (AMD EPYC), summing to 22 s.", "Together these used 47 vCPU-minutes."]}}